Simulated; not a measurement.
{"property": "formation energy and charge levels of a defect in a 2D semiconductor or insulator", "host": "monolayer PtSe₂ (1T)", "formula": "PtSe2", "defect": "Rh on a site of Pt", "symbol": "Rh_Pt", "series": ["Atoms on a site of Pt, in monolayer PtSe₂, with what is put in changing", "Monolayers with Rh on the site of a cation, with the host changing"], "method": "Plane-wave PAW DFT in our DFT code, on a free-standing monolayer that repeats only in its plane, with no symmetry and no vibrations. r²SCAN+rVV10 made 57 rough relaxations in a cell of 36 sites at one k-point, from different sites, remade bonds, random moves and net spins, and from the lowest neutral shapes among 120 relaxations in the learned potential PET-MAD and in another. r²SCAN+rVV10 relaxed the lowest few at each charge in the main cell of 75 sites at Γ, and HSE06, which has no dispersion here, relaxed the lowest few of those, and each charge's shape at the next. r²SCAN+rVV10 also tried HSE06's lowest. rev-vdW-DF2 relaxed only r²SCAN+rVV10's lowest, or failing that HSE06's. Each of these three functionals has its own lattice, which is held. Forces were brought under 0.025 eV/Å. The charges from −2 to +2 were tried. The screened hybrid is a single point on HSE06's structure. It is r²SCAN with a share of exact exchange that follows the sheet's calculated screening, from 6% at short range to 100% at long range. Spin–orbit coupling is only in the values that name it, which are single points with any moment along the normal. Each listed charge's lowest state in the main cell was tested by our DFT code's search for lower electronic states. A charged cell is corrected to a lone defect by our own form of the dielectric-slab correction (after Komsa and others, Phys. Rev. X 4, 031044), with r²SCAN+rVV10's static polarisabilities and the far atoms' potentials.", "lab_check_and_known_error": "This kind missed its lab check for levels, sites and ionisation energies, and passed it for the type of doping. The levels were measured by tunnelling in Mo and W dichalcogenides on substrates, while these sheets are free, and are themselves uncertain by 0.1 to 0.35 eV. With spin–orbit shifts added, HSE06's one-electron levels missed 21 measured depths by 0.30 eV on average (14% of the gap, against a mark of 10%), mostly by being shallower, and ordered 87% of clearly different pairs rightly. Its charge transition levels missed 12 by 0.29 eV (15%), the screened hybrid's by 0.27 (14%), and both ordered only 55% rightly. HSE06 had the measured type of doping in 24 of 26 cases, and the site, shape or spin in 10 of 14, some of them measured on thicker crystals, and two hosts' ionisation energies missed by 3% on average. Before doubtful measurements were set aside those were 25 of 29, 10 of 15 and, for three hosts, 6%. No formation energy was checked against a measurement. In r²SCAN+rVV10, and mostly in Mo and W dichalcogenides, a cell about twice as large moved formation energies and levels by 0.02 eV on average (under 1% of the mean energy or gap), though a shallow carrier's can move by 0.2. In that functional VASP repeated 49 formation energies to 0.02 eV on average (0.7% of their mean size), and 99 levels to under 0.01 eV (0.3% of the gap). In 59 cases from across this kind, a search with three times the starts found an HSE06 state that was over 0.1 eV lower (4% of a typical gap) at 10 of 195 charges, by up to 0.85 eV, though at none in a Mo or W dichalcogenide.", "definitions": "A defect counts as named while its guests stay near their sites and no other atom leaves its own by most of a bond. Other defects of the same atoms, such as swaps, weren't searched in full. Charge transition levels are thermodynamic, between the lowest shapes and spins found at each charge, and include the weakly screened energy of charging a sheet in vacuum. Of the band gaps, only the screened hybrid's and G₀W₀'s have that energy too, so a level just beyond another method's edge (a negative depth) can be inside a free sheet's gap. The screened hybrid's depths can be a few tenths of an eV too large, as its gap is mostly wider than G₀W₀'s and lacks spin–orbit coupling. A substrate or a dielectric would narrow the gap, and make donors and acceptors shallower. A carrier spreads over the cell if its mean weight on the outer half of the atoms is over 60% of that on all. A charge that is only such a carrier isn't counted, and a method that doesn't hold a charge has no value for its levels. A defect that is positive at mid-gap acts as a donor, and one that is negative as an acceptor, while a neutral one may still be a deep trap. There two charges are given where a level lies within 0.1 eV, and a neutral defect's spread carrier counts as given up. The screening length is 2π times the in-plane polarisability. One-electron levels are Kohn–Sham eigenvalues above that method's valence band, aligned by the far atoms with no charge correction. They're among the ten bands on either side of the last filled one, less those that spread over the cell. Without spin or spin–orbit coupling each holds two electrons. HSE06's solid reservoirs have r²SCAN+rVV10's cells, which are scaled to its own minimum unless they hold layers, chains or molecules. In a limit that is rich in one of the host's elements, the monolayer sets the other's, and no further compound is considered. A method in which the monolayer is unstable against its elements has no such limits. Heights count from the bent sheet, and nearest atoms are in Å from the defect's middle, with z along the normal. Moments are Hirshfeld's. A small v is a vacancy.", "notes": ["HSE06 suits metals poorly, so its formation energies that rest on metallic Pt are less sure, though the levels don't rest on that. In HSE06, r²SCAN+rVV10 and rev-vdW-DF2 that metal has a cohesion of about 4.9, 6.1 and 5.9 eV an atom.", "HSE06 suits metals poorly, so its formation energies that rest on metallic Rh are less sure, though the levels don't rest on that. In HSE06, r²SCAN+rVV10 and rev-vdW-DF2 that metal has a cohesion of about 4.4, 5.8 and 6.1 eV an atom.", "Rh_Pt(+1) has its Rh 0.16 Å from the site in r²SCAN+rVV10, from which rev-vdW-DF2 starts, against HSE06's 0.03.", "Rh_Pt(+1) ended with other moments in r²SCAN+rVV10 with spin–orbit coupling than it started with.", "At the charge +2, HSE06 didn't hold a further hole at the defect.", "At the charge -2, r²SCAN+rVV10 didn't hold a further electron at the defect.", "In the screened hybrid the charge +1 is stable over less than 0.15 eV, which is within the method's error."], "host_values": {"lattice_constants_Å": {"HSE06": [3.692], "r²SCAN+rVV10": [3.684], "rev-vdW-DF2": [3.719]}, "bonds_in_HSE06_Å": {"Pt–Se": [2.5]}, "band_gap_eV": {"HSE06": 1.98, "screened hybrid": 2.47, "r²SCAN+rVV10": 1.57, "rev-vdW-DF2": 1.3, "r²SCAN+rVV10 with spin–orbit coupling": 1.4, "G₀W₀ from r²SCAN, on HSE06's structure": 2.35}, "valence_band_from_the_vacuum_eV": {"HSE06": -6.13, "screened hybrid": -6.44, "r²SCAN+rVV10": -5.95, "rev-vdW-DF2": -5.86, "r²SCAN+rVV10 with spin–orbit coupling": -5.75}, "static_screening_length_in_r²SCAN+rVV10_Å": 45.9, "formation_energy_eV_per_formula_unit": {"HSE06": -1.55, "r²SCAN+rVV10": -1.06, "rev-vdW-DF2": -0.88}}, "formation_energy_when_neutral_eV": {"from fcc Rh and fcc Pt": {"HSE06": 0.54, "r²SCAN+rVV10": 0.6, "rev-vdW-DF2": 0.6}, "on the two limits": "They are lower bounds, since a guest's own compounds with the host's elements may form first, which can raise them by several eV.", "Pt-rich, with Rh from fcc Rh": {"HSE06": 0.54, "r²SCAN+rVV10": 0.6, "rev-vdW-DF2": 0.6}, "Se-rich, with Rh from fcc Rh": {"HSE06": -1.01, "r²SCAN+rVV10": -0.46, "rev-vdW-DF2": -0.28}}, "charge_with_the_Fermi_level_at_mid_gap": {"HSE06": "-1", "screened hybrid": "-1", "r²SCAN+rVV10": "-1", "rev-vdW-DF2": "-1"}, "charges_stable_within_the_gap": {"HSE06": [0, -1], "screened hybrid": [1, 0, -1]}, "charge_transition_levels": [{"transition": "(+1/0)", "from_the_vacuum_eV": {"HSE06": -6.31, "screened hybrid": -6.3, "r²SCAN+rVV10": -6.2, "rev-vdW-DF2": -6.11, "r²SCAN+rVV10 with spin–orbit coupling": -6.04}, "above_the_valence_band_eV": {"HSE06": -0.18, "screened hybrid": 0.15, "r²SCAN+rVV10": -0.25, "rev-vdW-DF2": -0.25, "r²SCAN+rVV10 with spin–orbit coupling": -0.29}, "below_the_conduction_band_eV": {"HSE06": 2.16, "screened hybrid": 2.33, "r²SCAN+rVV10": 1.82, "rev-vdW-DF2": 1.56, "r²SCAN+rVV10 with spin–orbit coupling": 1.68}}, {"transition": "(0/-1)", "from_the_vacuum_eV": {"HSE06": -5.59, "screened hybrid": -5.55, "r²SCAN+rVV10": -5.43, "rev-vdW-DF2": -5.37, "r²SCAN+rVV10 with spin–orbit coupling": -5.34}, "above_the_valence_band_eV": {"HSE06": 0.54, "screened hybrid": 0.89, "r²SCAN+rVV10": 0.52, "rev-vdW-DF2": 0.49, "r²SCAN+rVV10 with spin–orbit coupling": 0.41}, "below_the_conduction_band_eV": {"HSE06": 1.43, "screened hybrid": 1.58, "r²SCAN+rVV10": 1.05, "rev-vdW-DF2": 0.81, "r²SCAN+rVV10 with spin–orbit coupling": 0.99}}], "agreement_of_the_methods": "HSE06, r²SCAN+rVV10 and rev-vdW-DF2 agree on the sign of the formation energy from the elements, and span 0.06 eV, or 10% of the largest. HSE06, screened hybrid, r²SCAN+rVV10 and rev-vdW-DF2 agree on its charge at mid-gap. From the vacuum, the 4 functionals' (+1/0) levels span 0.20 eV, or 10% of HSE06's gap. From the vacuum, the 4 functionals' (0/-1) levels span 0.22 eV, or 11% of HSE06's gap.", "states": [{"charge": 1, "method": "HSE06", "net_spin_μB": 2, "structure": "One Rh lies on a site of Pt, with 6 Se at 2.50 Å.", "largest_moments_μB": ["Se 0.13", "Se 0.13", "Se 0.13", "Se 0.13", "Se 0.12", "Se 0.12"], "Bader_charges_e": ["Rh +0.27"], "one_electron_levels_in_the_gap_eV": {"HSE06": ["0.25 (×2): down, empty, 86% on Se, 12% on Pt"], "r²SCAN+rVV10 with spin–orbit coupling": ["0.08 (×2): empty"]}, "charge_correction_eV": 0.66, "nearest_atoms": ["Rh 0.00 0.00 -0.02", "Se 1.84 -1.06 1.30", "Se -1.83 1.05 -1.34", "Se 0.03 2.11 1.32", "Se 1.85 1.07 -1.31", "Se 0.02 -2.12 -1.34", "Se -1.83 -1.06 1.31", "Pt -1.81 3.16 -0.01", "Pt -1.81 -3.18 -0.01", "Pt -3.66 0.00 -0.01", "Pt 1.85 -3.18 -0.01", "Pt 3.69 0.00 0.00", "Pt 1.87 3.18 0.02"], "next_states_found": [{"higher_by_eV": {"HSE06": 0.06}, "net_spin_μB": 0, "structure": "One Rh lies 0.21 Å sideways from a site of Pt, with 6 Se at 2.45 (×2), 2.49 (×2) and 2.54 (×2) Å and 1 Pt at 3.32 Å."}]}, {"charge": 0, "method": "HSE06", "net_spin_μB": 1, "structure": "One Rh lies on a site of Pt, with 6 Se at 2.49 (×4) and 2.50 (×2) Å.", "largest_moments_μB": ["Se 0.09", "Se 0.09", "Se 0.09", "Se 0.08", "Se 0.06", "Se 0.06"], "Bader_charges_e": ["Rh +0.29"], "one_electron_levels_in_the_gap_eV": {"HSE06": ["0.33: down, empty, 84% on Se, 13% on Pt"], "r²SCAN+rVV10 with spin–orbit coupling": ["0.06: filled", "0.16: empty"]}, "nearest_atoms": ["Rh 0.00 0.00 -0.01", "Se 0.02 2.12 1.28", "Se -0.02 -2.12 -1.29", "Se -1.82 -1.09 1.30", "Se 1.83 -1.06 1.33", "Se 1.83 1.09 -1.30", "Se -1.82 1.07 -1.34", "Pt -3.64 -0.01 -0.02", "Pt 3.66 0.02 0.02", "Pt 1.82 -3.18 0.03", "Pt -1.82 3.19 -0.04", "Pt -1.85 -3.21 0.01", "Pt 1.85 3.22 -0.01"]}, {"charge": -1, "method": "HSE06", "net_spin_μB": 0, "structure": "One Rh lies on a site of Pt, with 6 Se at 2.48 Å.", "Bader_charges_e": ["Rh +0.32"], "one_electron_levels_in_the_gap_eV": {"HSE06": ["0.05: filled, 91% on Se, 6% on Pt", "0.13 (×2): filled, 87% on Se, 11% on Pt"], "r²SCAN+rVV10 with spin–orbit coupling": ["0.03 (×2): filled", "0.15 (×2): filled"]}, "charge_correction_eV": 0.76, "nearest_atoms": ["Rh 0.00 0.00 0.00", "Se 1.84 1.06 -1.29", "Se 1.84 -1.06 1.29", "Se 0.00 -2.12 -1.29", "Se 0.00 2.12 1.29", "Se -1.84 -1.06 1.29", "Se -1.84 1.06 -1.29", "Pt 1.84 -3.19 0.00", "Pt 3.69 0.00 0.00", "Pt -1.84 -3.19 0.00", "Pt -3.69 0.00 0.00", "Pt -1.84 3.19 0.00", "Pt 1.84 3.19 0.00"]}], "run_times": ["r²SCAN+rVV10 single point in our DFT code (36 atoms): 16 s on 4 vCPUs (AMD EPYC).", "r²SCAN+rVV10 rough relaxations of the search, up to eight in turn, in our DFT code, 16 runs (36 atoms): 67 to 2,315 s each on 4 vCPUs (AMD EPYC, Intel Xeon).", "relaxations with a learned potential, and not DFT (36 atoms): 6 s on one shared H100.", "relaxations with the learned potential PET-MAD, and not DFT (36 atoms): 63 s on 16 vCPUs (AMD EPYC).", "r²SCAN+rVV10 single point in our DFT code, 5 runs (75 atoms): 33 to 120 s each on 16 vCPUs (AMD EPYC).", "r²SCAN+rVV10 relaxation in our DFT code, 6 runs (75 atoms): 77 to 243 s each on 16 vCPUs (AMD EPYC).", "HSE06 single point in our DFT code (75 atoms): 15 s on one H200.", "HSE06 relaxation in our DFT code, 5 runs (75 atoms): 11 to 24 s each on one H200.", "HSE06 relaxation in our DFT code (75 atoms): 17 s on one H100.", "HSE06 relaxation in our DFT code (75 atoms): 493 s on 16 vCPUs (AMD EPYC).", "HSE06 search for a lower electronic state in our DFT code, 3 runs (75 atoms): 27 to 37 s each on one H200.", "HSE06 search for a lower electronic state in our DFT code (75 atoms): 811 s on 32 vCPUs (Intel Xeon).", "r²SCAN+rVV10 search for a lower electronic state in our DFT code, 4 runs (75 atoms): 203 to 383 s each on 16 vCPUs (AMD EPYC).", "screened hybrid single point in our DFT code (75 atoms): 23 s on one H200.", "screened hybrid single point with a search for a lower electronic state in our DFT code, 3 runs (75 atoms): 36 to 92 s each on one H200.", "rev-vdW-DF2 single point in our DFT code (75 atoms): 21 s on 16 vCPUs (AMD EPYC).", "rev-vdW-DF2 relaxation with a search for a lower electronic state in our DFT code, 3 runs (75 atoms): 50 to 141 s each on 16 vCPUs (AMD EPYC).", "r²SCAN+rVV10 spin–orbit single point in our DFT code (75 atoms): 12 s on one H100.", "r²SCAN+rVV10 spin–orbit single point with a search for a lower electronic state in our DFT code, 3 runs (75 atoms): 17 to 31 s each on one H200."]}